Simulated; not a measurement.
{"formula": "BaFe2Se3", "space_group": "Pmc2_1", "property": "relaxed structure and ground state", "method": {"name": "LAK", "program": "VASP 6.6.1", "in_general": "The crystal is relaxed with density functional theory in VASP, a plane-wave PAW code, using LAK, a meta-GGA functional, with spin. DFT starts from a learned potential's guess (PET-MAD or PET-OMat) where that lies near the starting structure, and from the starting structure too where the guess goes far. A few collinear magnetic orders are tried wherever a moment survives, and the relaxation keeps the starting symmetry unless such an order lowers it. All this is at 0 K, for perfectly ordered crystals, without zero-point energy, spin–orbit coupling, a Hubbard U or long-range dispersion forces. VASP gives the energies, forces and stresses, and our own optimiser moves the atoms and the cell, with the stress corrected for the finite cutoff."}, "structure": {"cell": {"a": 5.463, "b": 9.385, "c": 12.657}, "sites": [["Ba", "2a", 0, 0.2229, 0], ["Ba", "2b", 0.5, 0.2634, 0.3571], ["Fe", "4c", 0.2666, 0.117, 0.6734], ["Fe", "4c", 0.2672, 0.4007, 0.6992], ["Se", "2a", 0, 0.0606, 0.2624], ["Se", "2a", 0, 0.2795, 0.5693], ["Se", "2a", 0, 0.4884, 0.3332], ["Se", "2b", 0.5, 0.0002, 0.0342], ["Se", "2b", 0.5, 0.2353, 0.8217], ["Se", "2b", 0.5, 0.4134, 0.1067]], "relaxed_in": "LAK", "starting_structure": "a measured one from the Crystallography Open Database", "before_relaxation": {"space_group": "Pnma", "cell": {"a": 12, "b": 5.471, "c": 9.216}, "sites": [["Ba", "4c", 0.1841, 0.25, 0.0106], ["Fe", "8d", 0.0053, 0.0007, 0.3546], ["Se", "4c", 0.1273, 0.25, 0.5071], ["Se", "4c", 0.3569, 0.25, 0.7305], ["Se", "4c", 0.3981, 0.25, 0.3174]]}}, "values": {"volume_Å3_per_atom": 27.04, "density_g_per_cm3": 4.97, "formation_energy_eV_per_atom": -1.065, "band_gap_eV": 1.04, "least_direct_gap_eV": 1.08, "magnetic_order": "antiferromagnetic", "net_spin_moment_μB_per_formula_unit": 0.0, "largest_atomic_spin_moment_μB": 3.35}, "measured": ["The calculation began from the structure of COD 1504313 (Caron et al., Physical Review B, 2011, doi:10.1103/PhysRevB.84.180409)."], "notes_on_the_results": {"notes": ["Relaxed BaFe₂Se₃: space group Pmc2_1, 24 atoms in the primitive cell, 27.04 Å³ per atom, 4.97 g/cm³", "The crystal began in space group Pnma with 24 atoms in the primitive cell, and lost some of that symmetry.", "Neighbours: Ba1 has 9 Se at 3.43 to 4.02 Å [2 more Se at 4.75 to 4.80 Å]. Ba2 has 8 Se at 3.34 to 3.83 Å [1 more Se at 4.38 Å]. Fe1 and Fe2 have 4 Se at 2.44 to 2.54 Å and 3 Fe at 2.54 to 2.92 Å [FeSe₄ tetrahedron, angles 98 to 118°]. Se1 has 2 Fe at 2.48 Å (72° apart) and 4 Ba (2 at 3.54, 1 at 3.65 and 1 at 4.02 Å). Se2 has 4 Fe (2 at 2.48 and 2 at 2.49 Å) and 2 Ba at 3.83 Å. Se3, Se4 and Se6 have 2 Fe at 2.44 to 2.47 Å (62 to 72° apart) and 3 Ba at 3.34 to 3.53 Å. Se5 has 4 Fe (2 at 2.53 and 2 at 2.54 Å) and 2 Ba at 3.54 Å. The shortest Ba–Fe distance is 3.94 Å.", "Formation energy: −1.065 eV per atom, from bcc Ba (space group Im-3m), ferromagnetic bcc Fe (space group Im-3m) and trigonal Se (space group P3_121).", "Magnetism: antiferromagnetic, with no net moment. Spins are parallel out to 2.68 Å, and opposed in all of the Fe1–Fe1 pairs at 2.91 Å and in all of the Fe2–Fe2 pairs at 2.92 Å. The spins form (102) layers 1.9 to 2.2 Å apart, two up and two down. The moments within atomic spheres, whose radii are about 0.4 of each atom's shortest bond and so grow with it, are Fe2 ±3.35, Fe1 ±3.35, Se5 ±0.19, Se4 ±0.14, Se6 ±0.15 μB.", "This is the lowest state found from 18 collinear starts. On the structure to which parallel spins first relaxed, rougher runs with fewer k-points give the states these energies in meV per Fe, by the share of Fe–Fe pairs that are opposed: this order (none at 2.61 Å, half at 2.70 Å, all at 6.63 Å and none at 6.79 Å), −83; none at 2.61 Å, none at 2.70 Å, all at 6.63 Å and none at 6.79 Å, −14.6; none at 2.61 Å, none at 2.70 Å, half at 6.63 Å and all at 6.79 Å, −11.8; none at 2.61 Å, none at 2.70 Å, half at 6.63 Å and none at 6.79 Å, −7.4; parallel, 0; all at 2.61 Å, none at 2.70 Å, all at 6.63 Å and all at 6.79 Å, +36. With each relaxed and with the full k-points, this state lies 114 meV per Fe below parallel spins. The list leaves out further states, from +32 up. In the list, the states at −14.6, −11.8, −7.4 and 0 are metals.", "Parallel spins gain 37 meV per Fe by a distortion that changes the crystal's symmetry, to which an opposed order led, and the comparison allows for that.", "Band gap (LAK): 1.04 eV, indirect. The least direct gap is 1.08 eV. That is in the zone of the magnetic cell, which is twice as large as the crystal's primitive cell and folds its bands."]}, "run_times": {"this_calculation": ["VASP, LAK single point, 2 runs (24 atoms, light settings): 17 min (8 k-points, spin-polarised) and 39 min (40 k-points) on 4 vCPUs (Intel Xeon).", "VASP, LAK single point, 27 runs (spin-polarised): from 19 min (24 atoms, 40 k-points, light settings) to 3.2 h (48 atoms, 20 k-points, light settings) on 16 vCPUs, summing to 36 h.", "The learned potential PET-OMat, finite-difference Hessian to precondition DFT's relaxation, 7 runs: from 11 s (24 atoms) to 15 s (48 atoms) on 4 vCPUs, summing to 92 s.", "VASP, LAK relaxation, 6 runs (spin-polarised): from 53 min (24 atoms, 36 k-points, 8 steps) to 9.9 h (48 atoms, 15 k-points, 17 steps) on 32 vCPUs, summing to 28 h.", "VASP, LAK relaxation (24 atoms, 16 k-points, spin-polarised, 11 steps): 3.6 h on 16 vCPUs (Intel Xeon).", "VASP, LAK single point with band energies (48 atoms, 16 k-points, bands at 61 k-points, spin-polarised): 5.0 h on 32 vCPUs (AMD EPYC).", "Together these used 1685 vCPU-hours."]}}